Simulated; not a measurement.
{"formula": "Ba11Cd6Sb12", "space_group": "C2/m", "property": "Bader charges", "method": {"name": "r²SCAN+rVV10, with Bader's analysis of the density", "program": "our DFT code", "known_error": "In our tests on over 100 crystals, our DFT code's and VASP's mean charges of an element differed by 0.01 e in the median, and by about 0.3 e at most, in perchlorates, where our DFT code's match a calculation with all the electrons."}, "notes": ["Sites are numbered by element in the order of the structure's list, and are given only where an element's atoms differ by 0.05 e or more.", "A Bader charge is not an oxidation state: in a salt it's usually smaller, and in an alloy it also counts how the atoms share the space.", "Our own script averages the atoms' charges, and gives any maximum of the density on a bond between two like atoms of a non-metal or metalloid to those atoms.", "The values leave out spin–orbit coupling.", "The remaining notes are on the crystal's structure and ground state.", "With spin–orbit coupling a gap in r²SCAN+rVV10 is usually too narrow, so it needn't be nearer the real one than the gap without."], "caution": "The crystal's structure or ground state is in some doubt; see the notes after the results.", "values": {"mean_charges_e": {"Ba": 1.3, "Cd": 0.14, "Sb": -1.26}, "charges_of_unlike_sites_e": {"Ba1": 1.3, "Ba2": 1.27, "Ba3": 1.28, "Ba4": 1.34, "Ba5": 1.33, "Ba6": 1.28, "Cd1": 0.09, "Cd2": 0.16, "Cd3": 0.16, "Sb1": -1.18, "Sb2": -1.17, "Sb3": -1.56, "Sb4": -1.28, "Sb5": -1.34, "Sb6": -1.04}, "mean_basin_volumes_Å3": {"Ba": 29.6, "Cd": 26.0, "Sb": 47.1}}, "structure": {"cell": {"a": 34.201, "b": 4.913, "c": 13.239, "beta": 109.7}, "sites": [["Ba", "2a", 0, 0, 0], ["Ba", "4i", 0.0177, 0, 0.6792], ["Ba", "4i", 0.1134, 0, 0.5095], ["Ba", "4i", 0.126, 0, 0.0204], ["Ba", "4i", 0.1989, 0, 0.3466], ["Ba", "4i", 0.2806, 0, 0.134], ["Cd", "4i", 0.2182, 0, 0.6717], ["Cd", "4i", 0.4007, 0, 0.2541], ["Cd", "4i", 0.4542, 0, 0.7612], ["Sb", "4i", 0.0862, 0, 0.2361], ["Sb", "4i", 0.1468, 0, 0.7829], ["Sb", "4i", 0.2934, 0, 0.8562], ["Sb", "4i", 0.3072, 0, 0.455], ["Sb", "4i", 0.4535, 0, 0.1201], ["Sb", "4i", 0.4579, 0, 0.493]], "relaxed_in": "r²SCAN+rVV10", "starting_structure": "a calculated one from the Materials Project"}, "ground_state": {"method": "r²SCAN+rVV10", "program": "our DFT code", "energy_above_hull_meV_per_atom": 0, "magnetic_order": "none"}, "notes_on_the_results": {"notes": ["The remaining notes are on the crystal's structure and ground state.", "The ground state's band edges weren't searched for again with spin–orbit coupling, so its gap with that may be too wide.", "In r²SCAN+rVV10, a gap as narrow as this crystal's is often half the real one, or less."]}, "run_times": {"this_property": ["Our DFT code, r²SCAN+rVV10 single point with Bader charges (29 atoms, 40 k-points): 50 s on 16 vCPUs (AMD EPYC)."]}}